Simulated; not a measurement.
{"formula": "La5Mg3", "space_group": "P4/mmm", "property": "magnetic ground state among collinear orders", "method": {"name": "r²SCAN", "program": "dft", "known_error": "On metals with no moment on V to Ni or in an f shell in our tests, it told rightly whether a magnet has a net moment or is an antiferromagnet in 4 of 7, gave moments to 7 of 18 that have no magnetic order, and made weak magnets' moments several times too large. Its competing phases and elements may have used any of our builds. Put on one zero, their energies agreed within 0.13 meV per atom in nine of ten, but about one magnetic run in fifty ended in another state."}, "notes": ["The moments are spins alone, and a site's is that within a sphere whose radius is about 0.4 of its atom's shortest bond.", "A label such as La1 counts that element's sites, in the structure's order.", "The polarisation is averaged over about 0.1 eV.", "r²SCAN can give a metal moments that are too large, or that the real one lacks, and can choose the wrong order."], "caution": "Some of these results are doubtful; see the notes after them.", "values": {"magnetic_order": "ferromagnetic", "kind_of_order_is_decided_in_this_method": false, "net_moment_μB_per_formula_unit": 1.91, "magnetisation_T": 0.083, "site_moments_μB": {"La1": 0.15, "La2": 0.2, "La3": 0.23, "Mg1": -0.08, "Mg2": -0.04}, "spin_polarisation_at_fermi_level_percent": 16, "list_of_orders": [{"order": "parallel spins (0.2 μB on only 4/5 of the La)", "energy_meV_per_magnetic_atom": 0}, {"order": "another order (0.2 μB on only 4/5 of the La)", "energy_meV_per_magnetic_atom": 1.9}, {"order": "spins opposed in all of the La3–La3 pairs at 3.92 Å (0.2 μB on only 4/5 of the La)", "energy_meV_per_magnetic_atom": 9.6}, {"order": "no moments", "energy_meV_per_magnetic_atom": 26}]}, "structure": {"cell": {"a": 3.983, "c": 16.831}, "sites": [["La", "1a", 0, 0, 0], ["La", "2g", 0, 0, 0.2353], ["La", "2h", 0.5, 0.5, 0.3834], ["Mg", "1b", 0, 0, 0.5], ["Mg", "2h", 0.5, 0.5, 0.118]], "relaxed_in": "r²SCAN", "starting_structure": "a calculated one from the Alexandria database"}, "ground_state": {"method": "r²SCAN", "program": "dft", "energy_above_hull_meV_per_atom": 9}, "notes_on_the_results": {"notes": ["By their coarse meshes of k-points, the list's energies can be several meV off.", "The magnetic order is undecided, since the lowest states are too close to rank with confidence. One of them has opposed spins and no net moment, and the values are for another.", "No state is clearly lower than this one, of those found from 19 collinear starts. The list's distances and energies, per La, are from rougher runs with fewer k-points, on the structure relaxed from parallel spins. With the full k-points, and relaxed only where that promised a gain, the best other state lies 1.1 meV per La higher. One rougher run, whose opposed spins are slight within the atomic spheres, ended 1.1 meV per La above parallel spins, and isn't counted among the other states."]}}